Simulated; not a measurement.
{"material": "amorphous Al₂SiO₅", "defect": "interstitial Cu", "method": "These results are calculated by density functional theory, in the hybrid HSE06 unless a key names another functional. The film is modelled by 6 periodic cells, with no surface, which were chosen from 8 for a low energy, a wide gap and few dangling bonds. First the learned potential PET-MAD-S 1.6 quenched them from the melt at about 70 K/ps, with springs to keep hot anions from pairing. r²SCAN then aged each by keeping whichever of over 100 local disturbances lowered it, and r²SCAN+rVV10 relaxed it to zero stress. Plain r²SCAN then relaxed its atoms once more. Each site is a random hollow of a cell. The film only relaxes about the defect, and isn't melted or annealed with it, so an impurity that was there during growth may be bonded otherwise. The search can move the defect by a bond or more, and to another place at each charge. Our plane-wave PAW DFT code relaxed each charge at fixed volume and spin, first in r²SCAN (500 eV) from distorted starts and from the neighbouring charges' structures, and then in HSE06 (450 eV) from the best of those, at the k-point (¼, ¼, ¼), with Γ too for the band edges. Spin–orbit coupling and zero-point motion are left out. Charged cells have Kumagai and Oba's correction, and vertical levels that of Gake et al., both in our own code, with the film's dielectric constants from perturbation theory in r²SCAN, at Γ in one to three of its cells.", "known_error": "In our tests, mostly on vacancies, H and main-group guests in oxides and nitrides, a site's thermodynamic level in HSE06 moved by 0.05 eV in VASP at the same structures (root mean square), by 0.2 in a cell four times as large, and by 0.2 with 60% more starts, which moved a mean of six sites by 0.1. Most hardly moved, and a few by 1 eV or more. Those starts moved HSE06's vertical levels by 0.4 eV, and formation energies in both HSE06 and r²SCAN by 0.2, apart from two sites in Si₃N₄. Where we compared them, HSE06's gaps of such cells lay from about 1.5 eV under measured ones (SiO₂ and AlN) to about 1 over (Nb₂O₅), so whether a level near an edge is in a real film's gap isn't settled.", "check_against_measurements": "In HSE06, eleven vertical levels in amorphous oxides were 0.9 eV from measured absorption, photoemission and detrapping energies (root mean square), which misses our bar of 0.6, though an absorption also has the attraction that these leave out. The error in a change was 1.2 eV, against 2.1 for predicting none. HSE06's thermodynamic levels in two silicate glasses failed against redox potentials in melts: under 80% of pairs were in order, and changes were worse than predicting none. A melt compensates each charge and these cells don't, and the errors follow the defect's charge, by about 1 eV for each unit.", "warnings": ["Some of these results are doubtful; see the notes after them."], "definitions": "A level is the Fermi level at which two relaxed charges are equal in energy, whatever barrier lies between them. A vertical level keeps the atoms of its first charge, and has no attraction between electron and hole. Each method's edges are its own highest filled and lowest empty levels of the same cell with nothing added. They can be tail states, and they and the film's own traps can lie on the miscoordinated atoms that a fast quench leaves. U is the level at which a charge gains an electron less that at which it loses one. It is given only at sites where every carrier is on or beside the defect, and the spin on the Cu changes in both steps with no bond between anions made or broken, so its mean needn't be the difference of the mean levels. A carrier counts as spread if under about half of it lies in a sphere of 15 atoms' volume. So small a cell can't hold a shallow, hydrogen-like state. A state with no unpaired electron is spin-restricted. Each method has its own state of each charge, which is the lowest that it found, except that one with a spread carrier has to be 0.7 eV lower to count, and one with a carrier trapped elsewhere 0.5 eV. Charges that weren't tried can be lower, as the film itself can trap further carriers. A bond is any contact within 0.45 Å of the covalent radii's sum that no third atom bridges at over 80°. Formation energies have the Fermi level at the method's own valence edge, and exchange atoms with fcc Cu. They leave out what the glass itself gained, where undoing the defect shows a gain. If the Cu held all the change, its formal valence would be the charge. An atom's spin or share is that in its Voronoi cell.", "charges_tried": ["+2", "+1", "0", "−1"], "charges_left_out_as_too_large_for_the_cell": ["+3"], "site": "6 of 6", "place_angstrom": [5.97, 5.47, 3.81], "the_host_cells_atoms_by_number_of_bonds_in_r2scan": {"Al": {"4": 16, "5": 12}, "O": {"2": 30, "3": 40}, "Si": {"4": 14}}, "structure_before_relaxing_made_from_the_r2scan_host": {"lattice_angstrom": [[10.756, -0.027, -0.294], [-0.025, 11.6, -0.233], [-0.302, -0.238, 11.063]], "positions_angstrom": {"Al1": [3.7, 5.44, 9.63], "Al2": [6.23, 11.25, 5.33], "Al3": [1.6, 9.46, 2.93], "Al4": [10.2, 5.68, 7.86], "Al5": [1.47, 8.46, 7.43], "Al6": [0.37, 2.88, 9.09], "Al7": [8.28, 5.24, 5.98], "Al8": [6.31, 8.05, 1.37], "Al9": [2.16, 4.86, 0.36], "Al10": [10.16, 1.67, 4.22], "Al11": [3.55, 9.55, 9.63], "Al12": [0.6, 6.33, 2.18], "Al13": [4.52, 2.44, 5.74], "Al14": [3.62, 1.54, 2.77], "Al15": [4.08, 5.71, 5.46], "Al16": [8.96, 6.62, -0.29], "Al17": [0.92, 7.25, 9.82], "Al18": [1.61, 6.89, 4.69], "Al19": [8.89, 1.44, 1.36], "Al20": [6.4, 11.24, 2.11], "Al21": [2.3, 0.08, 4.79], "Al22": [10.54, 3.34, 0.12], "Al23": [7.59, 9.15, 4.2], "Al24": [10.59, 11.25, 8.12], "Al25": [3.98, 10.25, 1.8], "Al26": [8.38, 6.52, 2.61], "Al27": [1.57, 1.5, 6.78], "Al28": [7.94, 3.71, 8.82], "O29": [10.15, 5.16, 5.93], "O30": [2.06, 5.95, 10.19], "O31": [6.15, 1.55, 5.4], "O32": [7.86, 4.78, 10.47], "O33": [4.34, 1.95, 10.14], "O34": [0.55, 1.34, 8.21], "O35": [8.7, 1.38, 5.02], "O36": [0.85, 1.13, 5.23], "O37": [7.33, 5.46, 1.78], "O38": [0.73, 4.38, 8.18], "O39": [0.91, 10.24, 4.43], "O40": [10.05, 0.82, 2.66], "O41": [5.68, 9.67, 1.6], "O42": [4.01, 2.84, 1.74], "O43": [4.5, 1.97, 7.45], "O44": [2.85, 10.75, 3.15], "O45": [10.93, 9.98, 6.81], "O46": [7.53, 3.79, 5.47], "O47": [6.48, 8.93, 5.52], "O48": [2.91, 9.05, 6.61], "O49": [7.57, 0.45, 1.4], "O50": [0.72, 5.58, 3.87], "O51": [8.55, 4.98, 7.77], "O52": [9.98, 6.33, 9.64], "O53": [4.97, 8.73, 10.13], "O54": [4.62, 10.82, 5.7], "O55": [7.49, 8.03, 2.77], "O56": [8.89, 5.62, 3.96], "O57": [4.78, 0.3, 2.25], "O58": [3.07, 10.34, 0.15], "O59": [0.81, 10.67, 1.45], "O60": [1.17, 3.09, 10.63], "O61": [0.91, 8.56, 0.13], "O62": [3.37, 6.75, 4.04], "O63": [2.13, 3.08, 6.52], "O64": [3.39, 4.72, 8.12], "O65": [10.51, 1.47, 0.44], "O66": [7.72, 6.84, 6.01], "O67": [2.46, 0.01, 6.62], "O68": [9.64, 6.78, 1.37], "O69": [3.65, 4.31, 11.01], "O70": [7.4, 7.72, -0.21], "O71": [4.5, 4.09, 5.25], "O72": [9.25, 9.3, 4.67], "O73": [5.19, 6.23, 9.57], "O74": [7.98, 2.1, 7.43], "O75": [9.51, 3.05, 9.51], "O76": [3.52, 1.48, 4.55], "O77": [1.89, 1.41, 2.39], "O78": [8.84, 3.21, 1.08], "O79": [2.42, 6.11, 1.73], "O80": [3.88, 10.71, 8.41], "O81": [5.09, 6.79, 6.32], "O82": [6.61, 7.99, 8.13], "O83": [2.16, 8.56, 9.12], "O84": [0.73, 8.02, 5.75], "O85": [0.52, 7.11, 8.06], "O86": [2.28, 5.75, 6.07], "O87": [10.27, 3.33, 3.86], "O88": [9.01, 0.02, 8.82], "O89": [6.41, 0.77, 9.01], "O90": [6.9, 10.75, 3.74], "O91": [5.02, 6.96, 1.79], "O92": [0.49, 4.81, 1.18], "O93": [7.39, 11.21, 6.59], "O94": [6.25, 3.36, 8.94], "O95": [0.96, 7.85, 3.17], "O96": [6.31, 3.35, 0.64], "O97": [0.62, 10.74, 9.84], "O98": [3.12, 8.65, 2.15], "Si99": [3.58, 10.49, 6.85], "Si100": [-0.05, 9.46, 5.51], "Si101": [6.43, 7.64, 6.51], "Si102": [3.56, 7.09, 2.4], "Si103": [1.43, 10.06, -0.04], "Si104": [7.59, 4.28, 0.76], "Si105": [5.33, 2.02, 8.82], "Si106": [2.13, 4.52, 7.2], "Si107": [0.58, 0.71, 1.92], "Si108": [10.25, 4.82, 4.34], "Si109": [7.6, 2.24, 5.79], "Si110": [7.7, 0.53, 8.07], "Si111": [5.96, 7.61, 9.55], "Si112": [4.73, 3.16, 0.37], "Cu113": [5.97, 5.47, 3.81]}}, "gap_in_hse06_ev": 5.57, "gap_in_r2scan_ev": 4.43, "levels": [{"charges": "+2/+1", "above_valence_edge_in_hse06_ev": 0.85, "below_conduction_edge_in_hse06_ev": 4.72, "above_valence_edge_in_r2scan_ev": -0.01}, {"charges": "+1/0", "above_valence_edge_in_hse06_ev": 4.97, "below_conduction_edge_in_hse06_ev": 0.59, "above_valence_edge_in_r2scan_ev": 3.99}, {"charges": "0/−1", "above_valence_edge_in_hse06_ev": 2.65, "below_conduction_edge_in_hse06_ev": 2.92, "above_valence_edge_in_r2scan_ev": 1.69}, {"charges": "+1/−1", "above_valence_edge_in_hse06_ev": 3.81, "below_conduction_edge_in_hse06_ev": 1.76, "above_valence_edge_in_r2scan_ev": 2.84}], "vertical_levels": [{"from_charge": "+2", "to_charge": "+1", "above_valence_edge_in_hse06_ev": 2.28, "below_conduction_edge_in_hse06_ev": 3.29}, {"from_charge": "+1", "to_charge": "+2", "above_valence_edge_in_hse06_ev": -0.56, "below_conduction_edge_in_hse06_ev": 6.13, "notes_on_hse06": ["Here it lies within the valence band."]}, {"from_charge": "0", "to_charge": "+1", "above_valence_edge_in_hse06_ev": 3.3, "below_conduction_edge_in_hse06_ev": 2.27}, {"from_charge": "−1", "to_charge": "0", "above_valence_edge_in_hse06_ev": 1.03, "below_conduction_edge_in_hse06_ev": 4.54}], "u_by_charge_in_hse06_ev": {"+1": 4.13, "0": -2.33}, "states_in_hse06": [{"charge": "+2", "unpaired_electrons": 1, "carriers": "on or beside the defect", "lowest_of_the_charges_tried_at_fermi_levels": "below 0.85 eV", "formation_energy_in_r2scan_ev": -0.99, "correction_included_in_hse06_ev": 1.42, "bonds_of_the_added_Cu": "O at 1.89, O at 1.94, O at 2.06 Å", "atoms_with_most_spin": [{"atom": "Cu113", "spin": 0.77}, {"atom": "O71", "spin": 0.1, "from_the_added_atom_angstrom": 1.9, "bonds": "Al at 1.79, Cu at 1.89, Al at 1.91 Å"}], "unpaired_electrons_tried_in_either_method": [1], "starts": {"HSE06": 1, "r²SCAN": 10}, "largest_force_ev_per_angstrom": 0.038, "relaxed_positions_of_atoms_that_moved_over_0.15_angstrom": {"Al2": [6.23, 10.79, 5.39], "O31": [6.08, 1.79, 5.2], "O32": [7.81, 4.83, 10.72], "O35": [8.67, 1.51, 4.92], "O37": [7.29, 5.02, 2.26], "O46": [7.49, 3.91, 5.32], "O56": [8.99, 5.69, 4.07], "O63": [2.28, 3.1, 6.48], "O71": [4.7, 4.2, 4.98], "O74": [7.94, 2.23, 7.33], "O88": [9.02, 0.12, 8.69], "O93": [7.38, 11.39, 6.46], "Si104": [7.6, 4.15, 0.89], "Cu113": [6.23, 4.31, 3.89]}}, {"charge": "+1", "unpaired_electrons": 0, "carriers": "on or beside the defect", "lowest_of_the_charges_tried_at_fermi_levels": "above 0.85 eV and below 3.81 eV", "formation_energy_in_r2scan_ev": -1.0, "correction_included_in_hse06_ev": 0.44, "bonds_of_the_added_Cu": "O at 1.98, O at 2.08 Å", "unpaired_electrons_tried_in_either_method": [0, 2], "starts": {"HSE06": 1, "r²SCAN": 15}, "largest_force_ev_per_angstrom": 0.035, "relaxed_positions_of_atoms_that_moved_over_0.15_angstrom": {"O32": [7.84, 4.8, 10.62], "O37": [7.25, 5.18, 2.09], "O71": [4.65, 4.14, 5.01], "Cu113": [5.99, 4.5, 3.59]}}, {"charge": "0", "unpaired_electrons": 1, "carriers": "on or beside the defect", "formation_energy_in_r2scan_ev": 2.99, "bonds_of_the_added_Cu": "O at 2.07, O at 2.42 Å", "atoms_with_most_spin": [{"atom": "Cu113", "spin": 0.47}], "unpaired_electrons_tried_in_either_method": [1], "starts": {"HSE06": 1, "r²SCAN": 15}, "largest_force_ev_per_angstrom": 0.04, "relaxed_positions_of_atoms_that_moved_over_0.15_angstrom": {"Cu113": [5.91, 4.71, 3.93]}}, {"charge": "−1", "unpaired_electrons": 0, "carriers": "on or beside the defect", "lowest_of_the_charges_tried_at_fermi_levels": "above 3.81 eV", "formation_energy_in_r2scan_ev": 4.68, "correction_included_in_hse06_ev": -0.08, "bonds_of_the_added_Cu": "O at 1.93, O at 2.02, Si at 2.20, Al at 2.34 Å", "unpaired_electrons_tried_in_either_method": [0], "starts": {"HSE06": 1, "r²SCAN": 26}, "largest_force_ev_per_angstrom": 0.027, "relaxed_positions_of_atoms_that_moved_over_0.15_angstrom": {"Al3": [1.86, 9.09, 3.45], "Al4": [10.23, 5.88, 7.78], "Al5": [1.59, 8.56, 7.49], "Al7": [8.65, 5.05, 5.85], "Al10": [9.97, 1.71, 4.31], "Al12": [0.67, 6.19, 2.25], "Al13": [4.36, 2.43, 5.85], "Al15": [3.95, 5.79, 5.41], "Al18": [0.72, 6.56, 5.13], "Al19": [8.91, 1.72, 1.75], "Al21": [2.14, 0.18, 4.61], "Al25": [3.96, 10.14, 1.91], "O29": [10.12, 6.06, 5.93], "O31": [6.0, 1.55, 5.47], "O32": [7.84, 4.89, 10.28], "O33": [4.45, 1.85, 10.19], "O35": [8.37, 1.46, 4.82], "O36": [0.71, 1.22, 5.28], "O37": [7.38, 5.59, 1.55], "O38": [0.69, 4.4, 8.01], "O40": [9.99, 0.55, 2.85], "O42": [3.83, 2.75, 1.64], "O44": [2.97, 10.5, 3.41], "O45": [10.94, 10.13, 6.85], "O46": [9.94, 3.55, 5.26], "O47": [6.62, 8.6, 5.54], "O49": [7.51, 0.76, 1.7], "O50": [0.52, 5.2, 3.81], "O51": [8.76, 4.85, 7.64], "O53": [5.13, 8.9, 9.88], "O54": [4.84, 10.78, 5.94], "O56": [8.77, 5.32, 3.81], "O62": [3.86, 6.51, 3.85], "O63": [2.31, 3.03, 6.54], "O64": [3.34, 4.85, 8.07], "O65": [10.53, 1.58, 0.72], "O66": [7.26, 6.16, 5.86], "O67": [2.52, 0.08, 6.45], "O69": [3.56, 4.24, 10.9], "O77": [1.84, 1.1, 2.79], "O78": [8.7, 3.25, 0.77], "O80": [3.69, 10.89, 8.45], "O81": [4.83, 6.81, 6.46], "O82": [6.76, 7.66, 8.07], "O84": [0.78, 8.19, 5.86], "O85": [0.71, 7.17, 8.11], "O86": [2.14, 5.66, 5.94], "O87": [9.83, 2.93, 2.92], "O89": [6.45, 0.69, 8.89], "O91": [5.02, 6.99, 1.47], "O93": [7.56, 11.19, 6.49], "O95": [0.97, 7.54, 3.49], "O96": [6.16, 3.55, 0.72], "O98": [3.11, 8.48, 2.27], "Si101": [6.34, 7.34, 6.49], "Si102": [3.68, 6.93, 2.33], "Si104": [7.51, 4.36, 0.53], "Si107": [0.47, 0.59, 2.1], "Si108": [10.0, 4.25, 3.81], "Si109": [7.44, 2.4, 5.73], "Cu113": [6.44, 4.35, 5.5]}}], "notes_on_the_results": {"warnings": ["HSE06 often shares a hole between two O in silica, as at five of our six sites of Al there, where spin resonance finds it on one."]}}